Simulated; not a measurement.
{"formula": "Cs3LiTh2S6", "space_group": "C2/m", "property": "refractive index and optical absorption", "method": {"name": "r²SCAN+rVV10 by independent particles, moved to HSE06's gap, without excitons, local fields, phonons or spin–orbit coupling", "program": "dft", "known_error": "In our tests on 54 crystals with direct gaps over 1.2 eV, it missed the refractive index measured below the gap by 3% on average, while Abbe numbers were about a quarter too high, and absorption near the edge was often only half the measured."}, "notes": ["The onsets share the error of HSE06's gap. In our tests on 150 semiconductors to which it gave 1 to 4 eV, HSE06 missed the measured gap by 0.3 eV on average, and was up to about 1 eV too narrow in ionic ones.", "Coordinates of k are in the reciprocal axes of the conventional cell.", "The remaining notes are on the crystal's structure and ground state.", "The gap in r²SCAN+rVV10 is typically 20 to 30% too narrow, by our tests."], "structure": {"cell": {"a": 7.232, "b": 12.577, "c": 8.361, "beta": 106.46}, "sites": [["Cs", "2a", 0, 0, 0], ["Cs", "4g", 0, 0.3427, 0], ["Li", "2d", 0, 0.5, 0.5], ["Th", "4h", 0, 0.167, 0.5], ["S", "4i", 0.2164, 0, 0.6817], ["S", "8j", 0.2373, 0.3248, 0.6894]], "relaxed_in": "r²SCAN+rVV10", "starting_structure": "a calculated one from the Alexandria database"}, "values": {"refractive_index_at_long_wavelengths": 2.14, "electronic_permittivity": 4.58, "refractive_index_at_589_nm": 2.23, "refractive_index_at_589_nm_by_polarisation": {"perpendicular to the ab plane": 2.19, "along b": 2.25, "along a": 2.26}, "birefringence_at_long_wavelengths": 0.052, "birefringence_at_589_nm": 0.067, "abbe_number": 16, "onset_of_direct_absorption_at_1_per_μm_eV": 3.79, "onset_above_band_gap_eV": 0.2, "onset_of_direct_absorption_at_10_per_μm_eV": 4.01, "direct_absorption_at_589_nm_per_μm": 0, "efficiency_of_an_ideal_solar_cell_0.5_μm_thick_by_direct_absorption_percent": 0.4}, "ground_state": {"method": "r²SCAN+rVV10", "program": "dft", "energy_above_hull_meV_per_atom": 27, "magnetic_order": "none"}, "notes_on_the_results": {"notes": ["Every transition is moved up by 0.57 eV, which makes the least direct gap 3.64 eV, as in HSE06. The band gap in HSE06 is 3.58 eV, and without phonons nothing is absorbed between the two.", "The transition across r²SCAN+rVV10's least direct gap, at the zone-boundary point k = (0, 1, 0), is forbidden or nearly so: its Kane energy 2|p|²/m is under 0.01 eV. The first transition at that point whose mean Kane energy is 1 eV or more lies 0.26 eV higher.", "The polarisations' onsets lie close together: their spread, from where one reaches 1 per μm to where all do, is 0.05 eV.", "Up to 11 eV, the mean ε₂, smoothed by 0.1 eV, has peaks of 5.7 at 5.7 eV and 7.0 at 8.1 eV."]}, "run_times": {"this_property": ["HSE06 single point with band energies (12 atoms, 30 k-points, bands at 6 k-points): 30 s on 16 vCPUs (Intel Xeon).", "r²SCAN+rVV10 single point with independent-particle optics (12 atoms, 48 k-points, 133 bands, k·p interpolation between the k-points): 2.0 min on 4 vCPUs (Intel Xeon).", "r²SCAN+rVV10 single point with independent-particle optics (12 atoms, 48 k-points, 1 k-point for the optics, 51 empty bands): 51 s on 4 vCPUs (Intel Xeon).", "Together these used 20 vCPU-minutes."]}}